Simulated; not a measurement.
{"formula": "Fr2RbMoF6", "space_group": "Fm-3m", "property": "orbital make-up of the electronic states", "method": {"name": "r²SCAN+U (U = 2.7 eV on Mo), with Löwdin's projections of the states", "program": "our DFT code", "known_error": "In our tests on eleven compounds of Cr to Ni, VASP's U, which acts on other orbitals than our DFT code's, gave the d states 1 to 9 points more of the valence edge, in one made the lowest empty state another band's, and moved the d states' centre up by up to 0.4 eV and the anion's p down by up to 0.6 in the five where those were compared, while another choice of orbitals often changes a share by 10 to 60% of itself."}, "notes": ["Our DFT code projects the states on free atoms' orbitals, made orthogonal by Löwdin's method, and our own script averages over energy, so counts and shares are approximate.", "A shell's centre is the mean energy of the middle 80% of its filled states, over all its element's atoms, and its marks are the means around their 10% and 90% points. Its count includes its share of the bonds, so a formally empty shell has one too.", "What a shell has below the lowest energy that is counted, as in the 2s bands of N, O and F, is left out, so its count can be short.", "Energies are from the valence-band top, and states are counted down to −12 eV, or −17 for Rb 4p. A shell may have gaps between its marks, so its centre is a mean and needn't be a level. Weight in a distant band can pull a mark far out, and the centre too.", "The U lowers the filled states of the shell that it acts on and raises the empty ones, so these figures depend on its size.", "The shares of the highest filled and the lowest empty state are means over any states that are degenerate with them. Those within 0.3 eV can differ, since a flatter band nearby can outweigh that state.", "These states are calculated without spin–orbit coupling, which would split Rb 4p.", "The remaining notes are on the crystal's structure and ground state.", "Nearly all the compounds of Fr from which the hull is built are copies of like elements' compounds, so a missing competing phase is likelier than usual.", "The gap in r²SCAN+U may be too narrow, but a U on Mo or W can also open a gap in a crystal that is really a metal.", "r²SCAN+U can choose the wrong magnetic order, or give one to a crystal that really has none."], "caution": "Some of these results are doubtful; see the notes after them.", "structure": {"cell": {"a": 9.487}, "sites": [["Fr", "8c", 0.25, 0.25, 0.25], ["Rb", "4a", 0, 0, 0], ["Mo", "4b", 0.5, 0.5, 0.5], ["F", "24e", 0.2821, 0, 0]], "relaxed_in": "r²SCAN+U (U = 2.7 eV on Mo)", "starting_structure": "a guess, made by putting other elements into another crystal's structure, with its cell estimated from like compounds, by learned potentials and a fit to DFT's volumes"}, "values": {"filled_shells": {"Rb 4p": {"electrons_per_atom": 6.0, "centre_eV": -9.73, "lower_mark_eV": -9.8, "upper_mark_eV": -8.8}, "Mo 4d": {"electrons_per_atom": 3.9, "centre_eV": -2.34, "lower_mark_eV": -5.5, "upper_mark_eV": 0.0}, "F 2p": {"electrons_per_atom": 5.7, "centre_eV": -3.99, "lower_mark_eV": -5.3, "upper_mark_eV": -3.3}}, "shares_within_0.3_eV_of_the_valence_band_top_percent": {"Mo 4d": 67, "F 2p": 30, "the rest": 3}, "shares_within_0.3_eV_of_the_conduction_band_bottom_percent": {"F 2p": 1, "the rest": 99}, "shares_of_the_highest_filled_state_percent": {"Mo 4d": 68, "F 2p": 31, "the rest": 2}, "shares_of_the_lowest_empty_state_percent": {"the rest": 100}, "other_spins_edge_below_the_valence_band_top_eV": 3.22, "other_spins_edge_above_the_conduction_band_bottom_eV": 0.14, "top_and_bottom_have_opposite_spins": false}, "ground_state": {"method": "r²SCAN+U", "program": "our DFT code", "energy_above_hull_meV_per_atom": 0, "magnetic_order": "ferromagnetic", "kind_of_order_is_decided_in_this_method": false}, "notes_on_the_results": {"notes": ["The highest energy at which Rb 4p holds most of the states is −9.67 eV, and the next band begins 2.40 eV above that.", "The rest of the states lies in shells that aren't named, such as most elements' outer s, or in no orbital, as between the atoms. At the conduction-band bottom it is so large that the named shells are a poor description. Most metals' empty p shells aren't projected on, so their neighbours' counts and shares take in part of that weight.", "The remaining notes are on the crystal's structure and ground state.", "The magnetic order is undecided, since the lowest states are too close to rank with confidence.", "The gap depends on the order: in r²SCAN+U and on the same k-points, another state, with opposed spins and no net moment, has a gap that is 0.07 eV wider."]}, "run_times": {"this_property": ["Our DFT code, r²SCAN+U single point with density of states (10 atoms, 5×5×5 k-mesh, 10×10×10 k-mesh for the density of states, spin-polarised): 22 s on 16 vCPUs (AMD EPYC)."]}}